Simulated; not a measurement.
{"formula": "Sc3Mg6Ag", "space_group": "P2_1/m", "property": "orbital make-up of the electronic states", "method": {"name": "r²SCAN, with Löwdin's projections of the states", "program": "our DFT code", "known_error": "In our tests on 61 crystals, our DFT code and VASP agreed within 0.05 eV on a centre and 1 point on a share nine times in ten, but another choice of orbitals often changes a share by 10 to 60% of itself, and typically moves a centre by 0.1 eV, or by 0.3 for an early metal's d and 0.7 for a metal's p."}, "notes": ["Our DFT code projects the states on free atoms' orbitals, made orthogonal by Löwdin's method, and our own script averages over energy, so counts and shares are approximate.", "A shell's centre is the mean energy of the middle 80% of its filled states, over all its element's atoms, and its marks are the means around their 10% and 90% points. Its count includes its share of the bonds, so a formally empty shell has one too.", "Energies are from the Fermi level, and states are counted down to −12 eV, or −17 for Sc 3d. A shell may have gaps between its marks, so its centre is a mean and needn't be a level. Weight in a distant band can pull a mark far out, and the centre too.", "Densities of states are of both spins, and are converged to about 5%, except beside narrow peaks and in dips. Those at the Fermi level are averaged over about 0.1 eV, so beside a steep edge they take in its tail.", "The rest of the states lies in shells that aren't named, such as most elements' outer s, or in no orbital, as between the atoms. Most metals' empty p shells aren't projected on, so their neighbours' counts and shares take in part of that weight.", "The d shell of Sc is wide enough to take in part of the neighbours' states, so its weight in the filled states and at the Fermi level can be too high.", "The remaining notes are on the crystal's structure and ground state.", "r²SCAN can give a metal moments that are too large, or that the real one lacks, and can choose the wrong order."], "values": {"filled_shells": {"Sc 3d": {"electrons_per_atom": 2.1, "centre_eV": -0.96, "lower_mark_eV": -2.6, "upper_mark_eV": -0.2}, "Ag 4d": {"electrons_per_atom": 9.9, "centre_eV": -5.24, "lower_mark_eV": -5.6, "upper_mark_eV": -4.8}}, "states_at_the_fermi_level_per_eV_per_atom": 0.55, "mean_states_per_eV_per_atom_in_ranges_from_the_fermi_level": {"−1.5 to 0 eV": 0.62, "−0.3 to 0 eV": 0.65, "0 to 0.3 eV": 0.64, "0 to 1.5 eV": 0.76}, "shares_at_the_fermi_level_percent": {"Sc 3d": 63, "the rest": 37}, "states_at_the_fermi_level_per_eV_per_atom_of_its_element": {"Sc 3d": 1.15, "Ag 4d": 0.025}}, "structure": {"cell": {"a": 8.778, "b": 4.917, "c": 10.544, "beta": 104.16}, "sites": [["Sc", "2e", 0.0411, 0.25, 0.4002], ["Sc", "2e", 0.2462, 0.25, 0.0107], ["Sc", "2e", 0.8605, 0.25, 0.7931], ["Mg", "2e", 0.1773, 0.25, 0.7033], ["Mg", "2e", 0.3653, 0.25, 0.3218], ["Mg", "2e", 0.5487, 0.25, 0.8853], ["Mg", "2e", 0.6432, 0.25, 0.1848], ["Mg", "2e", 0.721, 0.25, 0.4903], ["Mg", "2e", 0.9395, 0.25, 0.0967], ["Ag", "2e", 0.4531, 0.25, 0.6059]], "relaxed_in": "r²SCAN", "starting_structure": "a calculated one from the Alexandria database"}, "ground_state": {"method": "r²SCAN", "program": "our DFT code", "energy_above_hull_meV_per_atom": 33, "magnetic_order": "ferromagnetic"}, "notes_on_the_results": {"notes": ["Within 1.5 eV of the Fermi level the density of states, per eV and atom and averaged over about 0.1 eV, is highest (1.02) at the upper end of that range. Within 1.5 eV of the Fermi level it is lowest (0.46) at the lower end of that range."]}, "run_times": {"this_property": ["Our DFT code, r²SCAN single point with density of states (20 atoms, 112 k-points, 784-point k-mesh for the density of states, spin-polarised): 3.4 min on 16 vCPUs (AMD EPYC)."]}}